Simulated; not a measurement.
{"formula": "Tl2LaHoS4", "space_group": "P2/m", "property": "band gap", "method": {"name": "HSE06, without phonons or spin–orbit coupling, but for the values that name the coupling", "program": "our DFT code", "known_error": "In our tests on six semiconductors with 4f electrons in the core, HSE06's gap was narrower than the measured one, mostly an edge of absorption, by 0.35 eV on average and by up to 0.6."}, "notes": ["HSE06's band edges were sought on its k-mesh, at points where the ground state's bands lie at or near their edges, and where its own levels pointed to a narrower gap. So a place that symmetry doesn't fix is usually taken from those bands, and is only rough.", "Real 4f levels can lie within the gap, and absorb light below it.", "Coordinates of k are in the reciprocal axes of the conventional cell.", "The remaining notes are on the crystal's structure and ground state.", "Ho is calculated as trivalent, with its 4f electrons held in the core, so their moment and levels are left out. Its PAW file is pslibrary's, regenerated with an added f projector that was set by agreement with VASP.", "The ground state's values with spin–orbit coupling are our DFT code's without it, plus the changes that VASP finds in r²SCAN, since our DFT code can't add it with our PAW files that hold 4f electrons in the core."], "caution": "The crystal's structure or ground state is in some doubt; see the notes after the results.", "values": {"band_gap_eV": 2.17, "gap_type": "indirect", "valence_top_at": "zone-boundary point k = (0, 0, 0.5)", "conduction_bottom_at": "near k = (0.5, 0.46, −0.5)", "least_direct_gap_eV": 2.46, "least_direct_gap_at": "zone-boundary point k = (0, 0, 0.5)", "band_gap_with_spin_orbit_eV": 2.05, "least_direct_gap_with_spin_orbit_eV": 2.46}, "structure": {"cell": {"a": 7.127, "b": 4.103, "c": 7.782, "beta": 107.66}, "sites": [["Tl", "1a", 0, 0, 0], ["Tl", "1e", 0.5, 0.5, 0], ["La", "1f", 0, 0.5, 0.5], ["Ho", "1g", 0.5, 0, 0.5], ["S", "2m", 0.2493, 0, 0.7059], ["S", "2n", 0.279, 0.5, 0.2991]], "relaxed_in": "r²SCAN+rVV10", "starting_structure": "a calculated one from the Alexandria database"}, "ground_state": {"method": "r²SCAN+rVV10", "program": "our DFT code", "energy_above_hull_meV_per_atom": 20, "band_gap_eV": 1.82, "band_gap_with_spin_orbit_eV": 1.69, "magnetic_order_without_4f_moments": "none"}, "notes_on_the_results": {"notes": ["The gap with spin–orbit coupling is HSE06's, less the 0.12 eV that the coupling takes from the gap in VASP's r²SCAN on this structure. That is only an estimate, and may be too wide, since VASP's band edges weren't searched for. The least direct gap with it is estimated in the same way. The coupling can't be added in our DFT code, since our PAW files with 4f electrons in the core are only scalar-relativistic.", "The remaining notes are on the crystal's structure and ground state.", "The ground state's band edges weren't searched for again with spin–orbit coupling, so its gap with that may be too wide."]}, "run_times": {"this_property": ["Our DFT code, HSE06 single point with band energies (8 atoms, 50 k-points, bands at 7 k-points): 2.9 min on 16 vCPUs (Intel Xeon)."]}}